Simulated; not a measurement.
{"formula": "Mg14NbGa", "space_group": "Amm2", "property": "Bader charges", "method": {"name": "r²SCAN, with Bader's analysis of the density", "program": "our DFT code", "known_error": "In our tests on over 100 crystals, our DFT code's and VASP's mean charges of an element differed by 0.01 e in the median, and by about 0.3 e at most, in perchlorates, where our DFT code's match a calculation with all the electrons."}, "notes": ["Sites are numbered by element in the order of the structure's list, and are given only where an element's atoms differ by 0.05 e or more.", "A Bader charge is not an oxidation state: in a salt it's usually smaller, and in an alloy it also counts how the atoms share the space.", "Our own script averages the atoms' charges, and gives any maximum of the density on a bond between two like atoms of a non-metal or metalloid to those atoms.", "Electrons between the atoms, as in an electride, count as an atom's unless the density has a maximum there.", "The remaining notes are on the crystal's structure and ground state.", "r²SCAN can give a metal moments that are too large, or that the real one lacks, and can choose the wrong order."], "caution": "The crystal's structure or ground state is in some doubt; see the notes after the results.", "values": {"mean_charges_e": {"Mg": 0.55, "Nb": -4.52, "Ga": -2.1}, "charges_of_unlike_sites_e": {"Mg1": 0.68, "Mg2": -0.85, "Mg3": -0.96, "Mg4": 0.93, "Mg5": 0.6, "Mg6": 1.22, "Mg7": 1.08}, "mean_basin_volumes_Å3": {"Mg": 16.3, "Nb": 64.5, "Ga": 37.4}, "electrons_outside_the_atoms_per_formula_unit": 1.12}, "structure": {"cell": {"a": 10.138, "b": 6.161, "c": 10.933}, "sites": [["Mg", "2a", 0, 0, 0.0004], ["Mg", "2a", 0, 0, 0.5], ["Mg", "4c", 0.2546, 0, 0.1626], ["Mg", "4c", 0.2521, 0, 0.6617], ["Mg", "4d", 0, 0.2507, 0.7513], ["Mg", "4e", 0.5, 0.2473, 0.7499], ["Mg", "8f", 0.259, 0.2475, 0.4167], ["Nb", "2b", 0.5, 0, 0.5021], ["Ga", "2b", 0.5, 0, 0.0001]], "relaxed_in": "r²SCAN", "starting_structure": "a calculated one from the Alexandria database"}, "ground_state": {"method": "r²SCAN", "program": "our DFT code", "energy_above_hull_meV_per_atom": 100, "magnetic_order": "antiferromagnetic"}, "notes_on_the_results": {"notes": ["The density has maxima away from the nuclei, whose 1.12 electrons per formula unit belong to no atom.", "The basins leave out 3% of the cell, where the density is under 0.001 electrons per bohr³ or belongs to no atom.", "The remaining notes are on the crystal's structure and ground state.", "Learned potentials relaxed some other structures of this formula and put them higher, and DFT didn't calculate them, so one may still be lower."]}, "run_times": {"this_property": ["Our DFT code, r²SCAN single point with Bader charges (32 atoms, 396 k-points, spin-polarised): 12 min on 16 vCPUs (Intel Xeon)."]}}